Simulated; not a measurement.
{"formula": "C30H46", "space_group": "P-1", "property": "Bader charges", "method": {"name": "r²SCAN+rVV10, with Bader's analysis of the density", "program": "our DFT code", "known_error": "In our tests on over 100 crystals, our DFT code's and VASP's mean charges of an element differed by 0.01 e in the median, and by about 0.3 e at most, in perchlorates, where our DFT code's match a calculation with all the electrons."}, "notes": ["Sites are numbered by element in the order of the structure's list, and are given only where an element's atoms differ by 0.05 e or more.", "A Bader charge is not an oxidation state: in a salt it's usually smaller, and in an alloy it also counts how the atoms share the space.", "Our own script averages the atoms' charges, and gives any maximum of the density on a bond between two like atoms of a non-metal or metalloid to those atoms.", "The remaining notes are on the crystal's structure and ground state.", "In a crystal of molecules, the gap in r²SCAN+rVV10 was typically 35 to 45% narrower than by G₀W₀ in our tests."], "values": {"mean_charges_e": {"C": 0.01, "H": -0.01}, "charges_of_unlike_sites_e": {"C1": -0.03, "C2": 0.05, "C3": 0.02, "C4": -0.06, "C5": 0.02, "C6": 0.02, "C7": -0.02, "C8": 0.02, "C9": 0.02, "C10": 0.02, "C11": 0.02, "C12": 0.05, "C13": 0.02, "C14": 0.02, "C15": 0.02}, "mean_basin_volumes_Å3": {"C": 8.3, "H": 6.8}}, "structure": {"cell": {"a": 5.928, "b": 9.823, "c": 10.393, "alpha": 90.46, "beta": 95.21, "gamma": 105.98}, "sites": [["C", "2i", 0.0335, 0.4539, 0.3758], ["C", "2i", 0.0568, 0.3953, 0.2441], ["C", "2i", 0.0543, 0.8297, 0.9633], ["C", "2i", 0.1269, 0.6306, 0.5473], ["C", "2i", 0.1572, 0.2667, 0.2542], ["C", "2i", 0.1546, 0.7025, 0.9741], ["C", "2i", 0.1652, 0.5891, 0.4245], ["C", "2i", 0.1806, 0.2085, 0.1209], ["C", "2i", 0.1789, 0.644, 0.8413], ["C", "2i", 0.2, 0.114, 0.7], ["C", "2i", 0.2593, 0.2703, 0.7408], ["C", "2i", 0.3444, 0.6865, 0.3475], ["C", "2i", 0.4107, 0.8432, 0.3905], ["C", "2i", 0.4236, 0.0661, 0.6993], ["C", "2i", 0.4302, 0.3619, 0.6541], ["H", "2i", 0.0322, 0.8675, 0.0593], ["H", "2i", 0.0402, 0.184, 0.3067], ["H", "2i", 0.037, 0.6196, 0.0262], ["H", "2i", 0.0779, 0.0491, 0.7629], ["H", "2i", 0.0993, 0.305, 0.7388], ["H", "2i", 0.1091, 0.0986, 0.6018], ["H", "2i", 0.1804, 0.4765, 0.1938], ["H", "2i", 0.1806, 0.917, 0.9207], ["H", "2i", 0.2266, 0.7349, 0.5856], ["H", "2i", 0.2511, 0.1166, 0.1303], ["H", "2i", 0.2469, 0.5511, 0.8505], ["H", "2i", 0.2523, 0.879, 0.3946], ["H", "2i", 0.2662, 0.6807, 0.2469], ["H", "2i", 0.3097, 0.2894, 0.073], ["H", "2i", 0.3094, 0.7241, 0.7937], ["H", "2i", 0.3283, 0.2965, 0.3122], ["H", "2i", 0.3261, 0.7315, 0.0315], ["H", "2i", 0.3393, 0.2845, 0.8414], ["H", "2i", 0.3453, 0.355, 0.5551], ["H", "2i", 0.3808, 0.9541, 0.6692], ["H", "2i", 0.4734, 0.4733, 0.6851], ["H", "2i", 0.5018, 0.8573, 0.4885], ["H", "2i", 0.4874, 0.9245, 0.2022]], "relaxed_in": "r²SCAN+rVV10", "starting_structure": "a measured one from the Crystallography Open Database"}, "ground_state": {"method": "r²SCAN+rVV10", "program": "our DFT code", "energy_above_hull_meV_per_atom": 60, "magnetic_order": "none"}, "notes_on_the_results": {"notes": ["The basins leave out 3% of the cell, where the density is under 0.001 electrons per bohr³."]}, "run_times": {"this_property": ["Our DFT code, r²SCAN+rVV10 single point with Bader charges (76 atoms, 84 k-points): 38 s on 16 vCPUs (AMD EPYC)."]}}